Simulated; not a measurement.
{"formula": "Y4RuBi", "space_group": "C2/c", "property": "Mössbauer parameters", "of": {"nucleus": "99Ru"}, "method": {"name": "r²SCAN", "program": "dft", "known_error": "In our tests its isomer shifts missed 11 measured ones by 0.06 mm/s on average, of a range of 1.9."}, "notes": ["The parameters are for atoms at rest. Velocities are for the γ ray of 89.4 keV. The coupling is eQVzz, for the excited level's tabulated quadrupole moment Q of +231 mb (Stone, IAEA, INDC(NDS)-0833, 2021).", "The hyperfine field rests on the calculated magnetic order, leaves out its orbital and dipolar parts, which can be as large, and isn't given as a value. In our tests on two oxides, with parallel spins, it was 0.9 and 2.9 times the measured one.", "The isomer shift is against Ru metal, from the density at the nucleus by a straight line that is fitted to the measured shifts of 11 sites. Four of those are complex ions, which we calculated in salts of our own choice. We haven't compared this nucleus's calculated couplings with measured ones.", "Spin–orbit coupling is left out, which can move the gradients at and beside Bi. In our tests it moved some heavy elements' by next to nothing, and Bi's in Bi₂Se₃ by over half.", "The gradients are those of the magnetic state, whose order, uneven filling of the orbitals or slight distortion can give a site a gradient or an asymmetry that the structure's symmetry forbids."], "caution": "The crystal's structure or ground state is in some doubt; see the notes after the results.", "values": {"sites": {"Ru": {"isomer_shift_mm_per_s": 0.15, "quadrupole_coupling_mm_per_s": -0.73, "Vzz_1e21_V_per_m2": -9.37, "asymmetry": 0.14, "Vzz_axis": "towards a neighbouring Ru", "contact_hyperfine_field_T": null}}}, "structure": {"cell": {"a": 9.063, "b": 13.478, "c": 6.239, "beta": 115.37}, "sites": [["Y", "8f", 0.109, 0.1689, 0.0698], ["Y", "8f", 0.2256, 0.4306, 0.3414], ["Ru", "4e", 0, 0.0002, 0.25], ["Bi", "4e", 0, 0.627, 0.25]], "relaxed_in": "r²SCAN", "starting_structure": "a calculated one from the Alexandria database"}, "ground_state": {"method": "r²SCAN", "program": "dft", "energy_above_hull_meV_per_atom": 50, "magnetic_order": "ferromagnetic", "kind_of_order_is_decided_in_this_method": false}, "notes_on_the_results": {"notes": ["At Ru the calculation gives a contact hyperfine field of −1.0 T, counted as positive along the crystal's net spin moment.", "By Löwdin's projections, Ru's d orbitals hold 7.48 electrons, and dxy + dx²−y² − (dxz + dyz)/2 − dz² is +0.04, with z along the axis of Vzz. These counts move charge from anions to cations, so they compare only between sites with like neighbours, and to about 0.03 electron. A positive imbalance makes Vzz more positive, but uneven p orbitals, which aren't counted, often outweigh it.", "The remaining notes are on the crystal's structure and ground state.", "The magnetic order is undecided, since no order with opposed spins was tried. DFT often gives a metal weak moments that the real one lacks, so this one's may not be real."]}, "run_times": {"this_property": ["r²SCAN single point with electric field gradients, 2 runs (12 atoms, spin-polarised): 3.5 min (528 k-points) and 9.2 min (288 k-points) on 16 vCPUs (AMD EPYC).", "r²SCAN single point (12 atoms, 288 k-points, spin-polarised): 8.5 min on 16 vCPUs (AMD EPYC).", "Together these used 5.6 vCPU-hours."]}}